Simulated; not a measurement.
{"title": "Solution and diffusion of Cl in amorphous WSi₂", "host": "amorphous WSi₂", "guest": "Cl", "method": "Plane-wave PAW DFT in VASP 6.6.1, as means over periodic cells of 100 to 120 atoms that learned potentials quenched. The learned potential PET-MAD-S 1.6 mapped the guest's sites and hops. r²SCAN chose among them, and relaxed the lowest site and the highest saddle. PBEsol and RPBE are single points on those structures, scaled to their own volumes of the host, and may themselves prefer others. The searches, relaxations and vibrations used 400 eV, the k-point (¼, ¼, ¼), Gaussian smearing of 0.15 eV and, for most elements, cheaper PAW files. The final single points used 500 eV, a shifted 2×2×2 mesh and smearing of 0.1 eV, extrapolated to none, with the files Si, Cl_h, W_sv. Atoms were moved without spin. r²SCAN's final run was repeated from starting moments for the glass alone, and for another structure if that or a rough test of its own gained over 0.01 eV. The lower counts, and the other methods have no spin. r²SCAN favours moments, so a few μB in a cell needn't mean that the real glass is magnetic. The potential's own forces on the glass alone were subtracted from it, and we added weak springs against the glass's rearrangements, which it puts too low. Sites and tops were ranked by DFT's single points, less the potential's estimate of their further relaxation, and it also chose the steps of DFT's relaxations. The highest saddle was converged on DFT's forces, has a negative curvature along its mode, and was relaxed to both sides. The energies of the other sites and tops are r²SCAN's single points at structures that the potential relaxed, and so are too high, and can lie over the converged saddle. The chain's neighbours and jumps are all the potential's, and its sample of places is spread evenly over the potential's ranking.", "lab_check": "This sort of case hasn't been checked against measurements. For H in metallic glasses, the same calculation mostly gave barriers that were too high, by 30 to 80%, and too low a D.", "known_errors": "Six cells with H, O or F were repeated in r²SCAN in four ways: on a 3×3×3 mesh, at 600 eV with more exact PAW files, relaxed on the final settings, and in a second program (our DFT code). The activation energy of diffusion moved by at most 0.08 eV or 6%, and the solution energy by at most 0.03 eV or 14% for H, and 0.11 eV or 3% for O and F. The search can err by more. A harder map, from another seed, changed neither energy in three cells with H. In six with O or F it left the solution energy alone, and changed the activation energy by −7 to +3%, or once by −13% through a fall of the glass's own. In three with Cl it moved the solution energy by −0.9 to +0.2 eV (up to 70%), and the activation energy by −8 to +39%. Relaxing four more sites in DFT gave a lower total energy in 2 of 12 cells with O or F, by 8 and 24% of the activation energy, perhaps through falls of the glass's own. No other guest had these tests. They came before a further search, with the guest in each host atom's place, which a cell names if it had it. Between the cells of one glass, the activation energy of diffusion has a standard deviation of about 15%. The solution energy's is 0.06 eV for H in alloys and 0.2 eV in nitrides and carbides (of a typical 0.4 eV), 0.2 to 0.3 eV for N, O and F (about 10%), 0.3 to 0.4 eV for B, C and Cl (35 to 50%), and 0.2, 0.45 and 0.7 eV for He, S and Ar (about 20%). Br's is 0.7 eV, as large as its typical value. A smaller difference between two hosts may be chance.", "the_host": {"cells": "3 periodic cells with no surface, chosen from four or five for a low energy and no strong Bragg peak, though so small a cell can be partly ordered or demixed. Learned potentials quenched them from the melt (NEP89, under 1 GPa, at about 2 and 10 K/ps). The learned PET-MAD-S 1.6 annealed each briefly and kept whichever of 580 or more local disturbances, swaps of unlike atoms among them, lowered it, and r²SCAN relaxed it to about zero stress, in our DFT code, which also gave its density and modulus. Such a glass can still settle further, and a deposited film can be more porous, less pure or crystalline.", "atoms_in_a_cell": {"Si": 72, "W": 36}, "density_g_cm3": 9.02, "rough_bulk_modulus_GPa": 180.0}, "definitions": "The guest is one added, neutral atom in a cell of fixed size. No atom is taken out, so a slow reaction with the film could end lower. Its solution energy is that of the lowest site found, over the glass and one atom's share of Cl₂ gas, in the same method. The activation energy of permeation is that of the highest saddle on the lowest chain of hops found that repeats without end, in whichever direction is easiest, from the same zero, and can be negative. That of diffusion is the difference of the two. Both are for a dilute guest that has found the lowest site, with no pores, surfaces or other guests, and none of the three includes vibrations. A chain restores the glass once in each period, so any easier way that leaves it changed, as by trading places with its atoms, is missed. Sites at which the potential shows that the glass has had a fall of its own aren't used. Where DFT still finds that the glass's moves at the site or the saddle lower it without the guest, that energy counts from the lower glass. The guest's own damage can hide such a fall, and none is taken out of the total energies of the chain and the other places. Vibrations are the guest's own, harmonic, with the host held, and at the saddle the two highest count. All three can be real there, since the unstable mode also moves the host. A zero-point term is to be added to its energy. D can be off by several orders of magnitude, and by most when cold. It's the chain's mean squared jump times the quantum harmonic rate from the lowest site over the highest saddle, with no tunnelling, no other sites filled and no other saddles. Its mean over the cells is geometric. A partial volume comes from the rise in pressure and the host's rough bulk modulus, and so does the estimated change at a relaxed volume, which isn't included in any value. Neighbours are at most 15% farther than the nearest atom, or 28% once each distance is divided by the sum of the two covalent radii. atoms_near gives the x, y and z from the guest, in Å, of the atoms within 3.4 Å. Charges are Bader's.", "means_over_the_cells": {"solution_energy_eV": {"PBEsol": 0.56, "RPBE": 1.1}, "zero-point_terms_eV": {"r²SCAN": {"solution_energy": 0.03}}, "log10_of_the_ideal_gas's_pressure_in_bar_that_half_fills_the_lowest_site": {"25 °C": {"r²SCAN": 34.1, "PBEsol": 29.1, "RPBE": 47.4, "spread": 18.3}, "100 °C": {"r²SCAN": 29.2, "PBEsol": 25.1, "RPBE": 39.8, "spread": 14.6}, "400 °C": {"r²SCAN": 20.3, "PBEsol": 18.0, "RPBE": 26.1, "spread": 8.1}}}, "methods_agree_on_the_sign_of": {"solution_energy": true}, "by_cell": {"cell 1": {"search": "On the potential, 220 starts, 100 shakes of the lower sites and 740 rough paths gave sites at 148 places over 1 Å apart, and 31 saddles. No saddles were found to join 23 of the paths that were refined, which count by their highest points. In its further search for the lowest site, 540 starts had the guest in a host atom's place, and that atom in a hole beside it.", "solution_energy_eV": {"PBEsol": 0.91, "RPBE": 1.41}, "no_activation_energy": "DFT converged no saddle at the highest top of the lowest chain. r²SCAN's single point at the potential's structure for that top lies 4.83 eV over the lowest site, in total energy on the searches' settings.", "r²SCAN": {"lowest_site": {"neighbours_Å": "W 2.40, W 2.47", "charge_e": -0.66, "cell's_moment_μB": {"with_the_guest": 0.0, "glass_alone": 0.0}, "wavenumbers_per_cm": "191, 261, 304", "partial_volume_Å³": 20.0, "estimated_change_at_a_relaxed_volume_eV": -0.24, "host's_largest_move_Å": "Si 2.31", "without_the_guest": "the glass relaxes to another state, at +0.96 eV on the searches' settings, and with only some of those moves to one at -0.31", "atoms_near": "W 2.30 0.18 0.65; W -0.15 -0.98 2.26; Si 0.44 -1.60 -2.27; Si -2.44 -1.13 1.12; Si -0.61 -2.91 0.38; Si 0.92 1.41 2.51; Si -0.14 2.94 -1.02; Si -0.84 2.67 1.40; Si -0.05 0.58 -3.18; Si -2.37 1.20 -1.97; Si -2.89 1.21 1.24; Si 2.40 2.10 -1.10; Si 2.61 -1.97 -0.86"}, "total_energies_over_the_lowest_site's_on_the_searches'_settings_eV": {"an_even_sample_of_the_places": [["1 Si, 2 W", 1.39], ["1 Si, 2 W", 2.11], ["3 Si, 1 W", 2.47], ["2 Si, 2 W", 2.37], ["1 Si, 2 W", 1.98], ["3 Si, 3 W", 3.12], ["3 Si, 2 W", 3.49], ["3 Si, 3 W", 3.54], ["2 Si, 1 W", 4.1], ["1 Si, 2 W", 3.98]]}}}, "cell 2": {"search": "On the potential, 220 starts, 100 shakes of the lower sites and 637 rough paths gave sites at 145 places over 1 Å apart, and 19 saddles. No saddles were found to join 20 of the paths that were refined, which count by their highest points. In its further search for the lowest site, 540 starts had the guest in a host atom's place, and that atom in a hole beside it.", "solution_energy_eV": {"r²SCAN": 0.33, "PBEsol": 0.32, "RPBE": 0.76}, "no_activation_energy": "DFT converged no saddle at the highest top of the lowest chain. r²SCAN's single point at the potential's structure for that top lies 4.47 eV over the lowest site, in total energy on the searches' settings.", "r²SCAN": {"lowest_site": {"neighbours_Å": "W 2.36, W 2.40", "charge_e": -0.66, "cell's_moment_μB": {"with_the_guest": 0.0, "glass_alone": 0.0}, "wavenumbers_per_cm": "165, 309, 348", "partial_volume_Å³": 16.6, "estimated_change_at_a_relaxed_volume_eV": -0.14, "host's_largest_move_Å": "Si 2.31", "without_the_guest": "the glass relaxes to another state, at +1.21 eV on the searches' settings", "atoms_near": "W 0.31 -0.06 2.34; W 1.49 1.88 0.01; Si -0.64 0.09 -2.74; Si 1.53 0.80 -2.25; Si -0.51 -2.29 -1.60; Si -0.57 2.53 1.51; Si -2.23 -1.31 1.56; Si 0.72 -2.75 1.54; Si 1.63 -1.73 -2.31; Si -0.51 2.71 -1.87"}, "total_energies_over_the_lowest_site's_on_the_searches'_settings_eV": {"an_even_sample_of_the_places": [["4 Si, 2 W", 1.0], ["2 Si, 1 W", 2.19], ["1 Si, 2 W", 3.02], ["2 W", 3.15], ["4 Si, 1 W", 3.27], ["2 Si, 3 W", 3.84], ["2 Si, 2 W", 3.43], ["3 W", 3.79], ["1 Si, 3 W", 4.55], ["1 Si, 3 W", 4.83]]}}}, "cell 3": {"search": "On the potential, 220 starts, 100 shakes of the lower sites and 663 rough paths gave sites at 139 places over 1 Å apart, and 63 saddles. No saddles were found to join 29 of the paths that were refined, which count by their highest points. In its further search for the lowest site, 540 starts had the guest in a host atom's place, and that atom in a hole beside it.", "solution_energy_eV": {"r²SCAN": 0.81, "PBEsol": 0.44, "RPBE": 1.12}, "no_activation_energy": "DFT converged no saddle at the highest top of the lowest chain. r²SCAN's single point at the potential's structure for that top lies 3.65 eV over the lowest site, in total energy on the searches' settings.", "r²SCAN": {"lowest_site": {"neighbours_Å": "W 2.38, W 2.45", "charge_e": -0.65, "cell's_moment_μB": {"with_the_guest": 0.0, "glass_alone": 0.0}, "wavenumbers_per_cm": "230, 280, 337", "partial_volume_Å³": 14.4, "estimated_change_at_a_relaxed_volume_eV": -0.1, "host's_largest_move_Å": "Si 2.97", "without_the_guest": "the glass relaxes to another state, at +0.51 eV on the searches' settings", "atoms_near": "W -0.11 0.30 2.36; W -2.39 -0.30 0.41; Si -1.70 2.08 1.14; Si 0.80 2.53 1.29; Si -1.08 -2.10 1.79; Si -2.27 1.30 -1.42; Si 2.88 -0.08 -0.77; Si 2.45 0.26 1.72; Si 0.89 2.64 -1.15; Si 1.44 -2.50 -0.96; Si 0.70 -0.85 -2.86; Si 1.26 -2.04 2.07; Si -1.52 -2.66 -0.80; W -1.83 -0.89 -2.66"}, "total_energies_over_the_lowest_site's_on_the_searches'_settings_eV": {"an_even_sample_of_the_places": [["2 W", 1.62], ["3 W", 1.3], ["1 Si, 3 W", 1.44], ["2 Si, 2 W", 2.75], ["2 Si, 3 W", 2.27], ["1 Si, 2 W", 2.93], ["1 Si, 1 W", 3.35], ["2 Si, 2 W", 3.48], ["2 Si, 1 W", 3.41], ["3 Si, 2 W", 4.51]]}}}}, "doubts": ["Some of these results are doubtful; see the notes after them."], "notes_on_the_results": {"doubts": ["In cell 1, some or all of the glass's moves at the lowest site lead, without the guest, to a state 0.31 eV lower in r²SCAN. That energy counts from the lower glass, and the values that rest on it are unsure by as much.", "In cell 1, at the lowest site one of the host's Si atoms has moved 2.3 Å, to another place. The search can miss lower sites of that sort, and the way to this one wasn't calculated.", "In cell 2, at the lowest site one of the host's Si atoms has moved 2.3 Å, to another place. The search can miss lower sites of that sort, and the way to this one wasn't calculated.", "In cell 3, at the lowest site one of the host's Si atoms has moved 3.0 Å, to another place. The search can miss lower sites of that sort, and the way to this one wasn't calculated."]}, "run_times": ["r²SCAN relaxation of the glass alone, in VASP, 3 runs (108 atoms): 254 to 486 s each on 16 vCPUs (AMD EPYC).", "a map of the guest's sites and hops on the learned potential PET-MAD-S 1.6, 3 runs (109 atoms): 6,991 to 8,003 s each on 32 vCPUs (AMD EPYC).", "r²SCAN single points, relaxations and vibrations at the guest's sites, in VASP, 4 runs (109 atoms): 533 to 2,831 s each on 32 vCPUs (AMD EPYC, Intel Xeon).", "final r²SCAN single point without spin, in VASP, 7 runs (108 to 109 atoms): 635 to 961 s each on 32 vCPUs (AMD EPYC, Intel Xeon).", "final r²SCAN single point with spin, in VASP, 3 runs (108 atoms): 1,522 to 1,718 s each on 32 vCPUs (AMD EPYC, Intel Xeon).", "r²SCAN single points with and without spin, in VASP, 4 runs (108 to 109 atoms): 431 to 1,026 s each on 16 vCPUs (AMD EPYC).", "final PBEsol single point without spin, in VASP, 7 runs (108 to 109 atoms): 243 to 463 s each on 32 vCPUs (AMD EPYC, Intel Xeon).", "final RPBE single point without spin, in VASP, 7 runs (108 to 109 atoms): 342 to 565 s each on 32 vCPUs (AMD EPYC, Intel Xeon).", "r²SCAN relaxation of the glass with its guest taken out, in VASP, 14 runs (108 atoms): 435 to 1,367 s each on 16 vCPUs (AMD EPYC, Intel Xeon).", "r²SCAN single points, saddles and vibrations along the guest's chains of hops, in VASP, 3 runs (109 atoms): 11,025 to 21,464 s each on 32 vCPUs (AMD EPYC, Intel Xeon).", "the guest in the host's atoms' places, on the learned potential PET-MAD-S 1.6, 3 runs (109 atoms): 669 to 1,378 s each on 32 vCPUs (AMD EPYC).", "r²SCAN single points of the guest's gas or crystal, in VASP (2 atoms): 239 s on 16 vCPUs (AMD EPYC).", "PBEsol single points of the guest's gas or crystal, in VASP (2 atoms): 205 s on 16 vCPUs (AMD EPYC).", "RPBE single points of the guest's gas or crystal, in VASP (2 atoms): 205 s on 16 vCPUs (AMD EPYC)."]}